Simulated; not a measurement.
{"material": "Si₀.₇₈₁₂₅Ge₀.₂₁₈₇₅/Si₀.₉₆₈₇₅Sn₀.₀₃₁₂₅ on Si₀.₉₆₈₇₅Sn₀.₀₃₁₂₅(001)", "family": "junctions of silicon, germanium and tin", "design": {"substrate": "Si0.96875Sn0.03125", "face": "001", "first": "Si0.78125Ge0.21875", "second": "Si0.96875Sn0.03125"}, "junction": "Si₀.₇₈₁₂₅Ge₀.₂₁₈₇₅/Si₀.₉₆₈₇₅Sn₀.₀₃₁₂₅ on Si₀.₉₆₈₇₅Sn₀.₀₃₁₂₅(001)", "substrate": "Si0.96875Sn0.03125", "face": "001", "method": "VASP. Each layer is strained to the substrate's lattice and relaxed in r²SCAN+rVV10. Its band edges are HSE06's, plus the shift that spin–orbit coupling gives the valence edge in r²SCAN. A superlattice of the two, relaxed in r²SCAN, lines them up. An alloy's conduction edge is the centre of its lowest unfolded valley. Its valence edge comes from the centre of its cell's three top levels, split again by the standard three-band formula, with its parents' calculated splitting under this strain and the cell's own strength of spin–orbit coupling.", "check_against_measurements": {"summary": "Against 19 measured junctions on (001), the barrier for holes missed by 0.10 eV on average, which passed narrowly. Most were measured by only one laboratory each, 17 have pure silicon as one side, and only three differ in tin, by up to 10%. The four barriers for electrons all join silicon to alloys with at most 35% germanium, so those in germanium-rich or tin alloys are unchecked, as are junctions of germanium with its tin alloys, the (110) face and the gaps.", "properties": {"barrier for holes": {"bar": "met", "least_change_taken_as_resolved": "0.2 eV"}, "barrier for electrons": {"bar": "missed, with only four measured junctions against the six needed, though those were 0.05 eV off on average", "least_change_taken_as_resolved": "0.2 eV"}}}, "limits": "The atoms are at rest and the interfaces abrupt. Each layer is taken as coherent and uniform, whether or not it could be grown so. This method's gaps are mostly too small, by up to about 0.3 eV in cubic III–V compounds, 0.5 in cubic II–VI ones and 0.9 in ZnO, so it can close a narrow gap that is really open. Against the centre of the top levels in cells of 256 atoms, in r²SCAN without spin–orbit coupling, an alloy's valence edge was mostly within 0.04 eV, but up to 0.12 too low in alloys of very unlike anions, whose highest, partly localised level lay up to 0.18 above it. The small cell also mixes the valleys, so the conduction edge can lie 0.3 eV above the cell's lowest level, and is then uncertain by about 0.1.", "definition": "A barrier is the step in energy that a carrier meets in passing from the first layer into the second, as the mean of the superlattice's two interfaces. For electrons it is the second layer's conduction edge less the first's, and for holes the first layer's valence edge less the second's.", "barriers_eV": {"HSE06": {"electrons": -0.096, "holes": 0.088}, "HSE06 with spin–orbit coupling": {"electrons": -0.096, "holes": 0.092}}, "alignment_as_calculated": "of type II, with electrons in the second layer and holes in the first, whose edges lie 0.94 eV apart, though its smaller barrier is near enough to zero for the method's error to change the type", "first_layer": {"material": "Si0.78125Ge0.21875", "cell": "one special quasirandom structure of 32 atoms", "unstrained_a_by_Vegards_law_A": 5.48, "mean_strain_in_plane_percent": -0.26, "strain_along_growth_axis_percent": -0.01, "mean_tensile_stress_in_plane_GPa": -0.2, "mean_bond_lengths_A": {"Ge–Ge": 2.429, "Si–Ge": 2.387, "Si–Si": 2.354}, "band_gap_eV": {"HSE06": 1.068, "HSE06 with spin–orbit coupling": 1.031}, "HSE06_valleys_above_conduction_edge_eV": {"Δ": [0.0, 0.0, 0.01], "X": [0.1, 0.12, 0.08], "L": [0.82, 0.82, 0.82, 0.83], "Γ": [2.07]}, "splitting_of_top_two_valence_bands_from_its_parents_under_this_strain_eV": 0.021, "small_cells_own_highest_level_above_the_valence_edge_eV": -0.002, "structure_before_relaxing": {"cell_A": [[7.73, 0.0, 0.0], [0.0, 7.73, 0.0], [0.0, 0.0, 10.986]], "symbols": ["Si", "Si", "Si", "Si", "Si", "Si", "Si", "Si", "Si", "Si", "Ge", "Si", "Si", "Si", "Ge", "Si", "Si", "Si", "Si", "Si", "Si", "Si", "Si", "Ge", "Ge", "Si", "Si", "Si", "Ge", "Ge", "Ge", "Si"], "positions_A": [[0.0, 0.0, 0.687], [1.933, 0.0, 2.06], [1.933, 1.933, 3.433], [0.0, 1.933, 4.807], [0.0, 0.0, 6.18], [1.933, 0.0, 7.553], [1.933, 1.933, 8.926], [0.0, 1.933, 10.3], [0.0, 3.865, 0.687], [1.933, 3.865, 2.06], [1.933, 5.798, 3.433], [0.0, 5.798, 4.807], [0.0, 3.865, 6.18], [1.933, 3.865, 7.553], [1.933, 5.798, 8.926], [0.0, 5.798, 10.3], [3.865, 0.0, 0.687], [5.798, 0.0, 2.06], [5.798, 1.933, 3.433], [3.865, 1.933, 4.807], [3.865, 0.0, 6.18], [5.798, 0.0, 7.553], [5.798, 1.933, 8.926], [3.865, 1.933, 10.3], [3.865, 3.865, 0.687], [5.798, 3.865, 2.06], [5.798, 5.798, 3.433], [3.865, 5.798, 4.807], [3.865, 3.865, 6.18], [5.798, 3.865, 7.553], [5.798, 5.798, 8.926], [3.865, 5.798, 10.3]]}, "structure_after_relaxing": {"cell_A": [[7.73, 0.0, 0.0], [0.0, 7.73, 0.0], [0.0, 0.0, 10.959]], "symbols": ["Si", "Si", "Si", "Si", "Si", "Si", "Si", "Si", "Si", "Si", "Ge", "Si", "Si", "Si", "Ge", "Si", "Si", "Si", "Si", "Si", "Si", "Si", "Si", "Ge", "Ge", "Si", "Si", "Si", "Ge", "Ge", "Ge", "Si"], "positions_A": [[0.0, 0.009, 0.695], [1.925, 0.023, 2.04], [1.926, 1.922, 3.419], [0.003, 1.925, 4.784], [-0.003, 0.007, 6.154], [1.925, 0.02, 7.504], [1.9, 1.925, 8.881], [-0.0, 1.924, 10.278], [-0.004, 3.855, 0.691], [1.905, 3.84, 2.065], [1.923, 5.807, 3.425], [-0.02, 5.805, 4.814], [0.021, 3.86, 6.135], [1.905, 3.845, 7.529], [1.925, 5.805, 8.905], [0.004, 5.805, 10.325], [3.864, -0.013, 0.714], [5.805, 0.0, 2.06], [5.805, 1.925, 3.424], [3.863, 1.906, 4.759], [3.868, 0.012, 6.158], [5.806, 0.025, 7.509], [5.829, 1.902, 8.903], [3.864, 1.902, 10.249], [3.868, 3.877, 0.711], [5.825, 3.864, 2.086], [5.809, 5.804, 3.431], [3.886, 5.825, 4.79], [3.844, 3.856, 6.139], [5.827, 3.842, 7.537], [5.804, 5.833, 8.929], [3.86, 5.824, 10.301]]}}, "second_layer": {"material": "Si0.96875Sn0.03125", "cell": "one special quasirandom structure of 32 atoms", "unstrained_a_by_Vegards_law_A": 5.466, "mean_strain_in_plane_percent": 0.0, "strain_along_growth_axis_percent": -0.04, "mean_tensile_stress_in_plane_GPa": 0.0, "mean_bond_lengths_A": {"Si–Si": 2.357, "Si–Sn": 2.518}, "band_gap_eV": {"HSE06": 1.059, "HSE06 with spin–orbit coupling": 1.027}, "HSE06_valleys_above_conduction_edge_eV": {"Δ": [0.02, 0.02, 0.0], "X": [0.13, 0.13, 0.1], "L": [1.02, 1.02, 1.02, 1.02], "Γ": [2.08]}, "splitting_of_top_two_valence_bands_from_its_parents_under_this_strain_eV": 0.0, "small_cells_own_highest_level_above_the_valence_edge_eV": 0.014, "structure_before_relaxing": {"cell_A": [[7.73, 0.0, 0.0], [0.0, 7.73, 0.0], [0.0, 0.0, 10.932]], "symbols": ["Si", "Si", "Si", "Si", "Si", "Si", "Si", "Si", "Si", "Si", "Si", "Si", "Si", "Si", "Si", "Si", "Si", "Si", "Si", "Si", "Si", "Si", "Si", "Si", "Si", "Si", "Si", "Si", "Si", "Sn", "Si", "Si"], "positions_A": [[0.0, 0.0, 0.683], [1.933, 0.0, 2.05], [1.933, 1.933, 3.416], [0.0, 1.933, 4.783], [0.0, 0.0, 6.149], [1.933, 0.0, 7.516], [1.933, 1.933, 8.882], [0.0, 1.933, 10.249], [0.0, 3.865, 0.683], [1.933, 3.865, 2.05], [1.933, 5.798, 3.416], [0.0, 5.798, 4.783], [0.0, 3.865, 6.149], [1.933, 3.865, 7.516], [1.933, 5.798, 8.882], [0.0, 5.798, 10.249], [3.865, 0.0, 0.683], [5.798, 0.0, 2.05], [5.798, 1.933, 3.416], [3.865, 1.933, 4.783], [3.865, 0.0, 6.149], [5.798, 0.0, 7.516], [5.798, 1.933, 8.882], [3.865, 1.933, 10.249], [3.865, 3.865, 0.683], [5.798, 3.865, 2.05], [5.798, 5.798, 3.416], [3.865, 5.798, 4.783], [3.865, 3.865, 6.149], [5.798, 3.865, 7.516], [5.798, 5.798, 8.882], [3.865, 5.798, 10.249]]}, "structure_after_relaxing": {"cell_A": [[7.73, 0.0, 0.0], [0.0, 7.73, 0.0], [0.0, 0.0, 10.928]], "symbols": ["Si", "Si", "Si", "Si", "Si", "Si", "Si", "Si", "Si", "Si", "Si", "Si", "Si", "Si", "Si", "Si", "Si", "Si", "Si", "Si", "Si", "Si", "Si", "Si", "Si", "Si", "Si", "Si", "Si", "Sn", "Si", "Si"], "positions_A": [[0.019, -0.0, 0.71], [1.933, -0.0, 2.049], [1.933, 1.913, 3.387], [0.019, 1.913, 4.753], [0.002, 0.0, 6.15], [1.933, 0.0, 7.513], [1.933, 1.93, 8.875], [0.02, 1.914, 10.273], [-0.0, 3.865, 0.684], [1.933, 3.865, 2.047], [1.933, 5.817, 3.387], [0.019, 5.817, 4.753], [0.114, 3.865, 6.047], [1.933, 3.865, 7.506], [1.933, 5.8, 8.875], [0.02, 5.816, 10.273], [3.846, -0.0, 0.71], [5.798, -0.0, 2.051], [5.798, 1.933, 3.414], [3.846, 1.913, 4.753], [3.863, 0.0, 6.15], [5.798, 0.0, 7.519], [5.798, 1.818, 8.979], [3.845, 1.914, 10.273], [3.865, 3.865, 0.684], [5.798, 3.865, 2.049], [5.798, 5.797, 3.414], [3.846, 5.817, 4.753], [3.751, 3.865, 6.047], [5.798, 3.865, 7.513], [5.798, 5.912, 8.979], [3.845, 5.816, 10.273]]}}, "superlattice_before_relaxing": {"cell_A": [[7.73, 0.0, 0.0], [0.0, 7.73, 0.0], [0.0, 0.0, 32.83]], "symbols": ["Si", "Si", "Si", "Si", "Si", "Si", "Si", "Si", "Si", "Si", "Ge", "Si", "Si", "Si", "Ge", "Si", "Si", "Si", "Si", "Si", "Si", "Si", "Si", "Ge", "Ge", "Si", "Si", "Si", "Ge", "Ge", "Ge", "Si", "Si", "Si", "Si", "Si", "Si", "Si", "Ge", "Si", "Si", "Si", "Si", "Si", "Ge", "Si", "Si", "Si", "Si", "Si", "Si", "Si", "Si", "Si", "Si", "Si", "Si", "Si", "Si", "Si", "Si", "Si", "Si", "Si", "Si", "Si", "Si", "Si", "Si", "Si", "Si", "Si", "Si", "Si", "Si", "Si", "Si", "Sn", "Si", "Si", "Si", "Si", "Si", "Si", "Si", "Si", "Si", "Si", "Si", "Si", "Si", "Si", "Si", "Si", "Si", "Si"], "positions_A": [[0.0, 0.009, 0.695], [1.925, 0.023, 2.04], [1.926, 1.922, 3.419], [0.003, 1.925, 4.784], [7.727, 0.007, 6.154], [1.925, 0.02, 7.504], [1.9, 1.925, 8.881], [7.73, 1.924, 10.278], [7.726, 3.855, 0.691], [1.905, 3.84, 2.065], [1.923, 5.807, 3.425], [7.711, 5.805, 4.814], [0.021, 3.86, 6.135], [1.905, 3.845, 7.529], [1.925, 5.805, 8.905], [0.004, 5.805, 10.325], [3.864, 7.717, 0.714], [5.805, 0.0, 2.06], [5.805, 1.925, 3.424], [3.863, 1.906, 4.759], [3.868, 0.012, 6.158], [5.806, 0.025, 7.509], [5.829, 1.902, 8.903], [3.864, 1.902, 10.249], [3.868, 3.877, 0.711], [5.825, 3.864, 2.086], [5.809, 5.804, 3.431], [3.886, 5.825, 4.79], [3.844, 3.856, 6.139], [5.827, 3.842, 7.537], [5.804, 5.833, 8.929], [3.86, 5.824, 10.301], [0.0, 0.009, 11.654], [1.925, 0.023, 12.999], [1.926, 1.922, 14.378], [0.003, 1.925, 15.743], [7.726, 3.855, 11.65], [1.905, 3.84, 13.024], [1.923, 5.807, 14.384], [7.711, 5.805, 15.773], [3.864, 7.717, 11.673], [5.805, 0.0, 13.019], [5.805, 1.925, 14.383], [3.863, 1.906, 15.717], [3.868, 3.877, 11.67], [5.825, 3.864, 13.044], [5.809, 5.804, 14.39], [3.886, 5.825, 15.749], [0.019, 7.73, 17.149], [1.933, 7.73, 18.487], [1.933, 1.913, 19.826], [0.019, 1.913, 21.191], [0.002, 7.73, 22.589], [1.933, 7.73, 23.951], [1.933, 1.93, 25.314], [0.02, 1.914, 26.711], [7.73, 3.865, 17.122], [1.933, 3.865, 18.486], [1.933, 5.817, 19.826], [0.019, 5.817, 21.191], [0.114, 3.865, 22.485], [1.933, 3.865, 23.944], [1.933, 5.8, 25.314], [0.02, 5.816, 26.711], [3.846, 7.73, 17.149], [5.798, 7.73, 18.489], [5.798, 1.933, 19.852], [3.846, 1.913, 21.191], [3.863, 7.73, 22.589], [5.798, 7.73, 23.958], [5.798, 1.818, 25.417], [3.845, 1.914, 26.711], [3.865, 3.865, 17.122], [5.798, 3.865, 18.487], [5.798, 5.797, 19.852], [3.846, 5.817, 21.191], [3.751, 3.865, 22.485], [5.798, 3.865, 23.951], [5.798, 5.912, 25.417], [3.845, 5.816, 26.711], [0.019, 7.73, 28.076], [1.933, 7.73, 29.415], [1.933, 1.913, 30.753], [0.019, 1.913, 32.119], [7.73, 3.865, 28.05], [1.933, 3.865, 29.413], [1.933, 5.817, 30.753], [0.019, 5.817, 32.119], [3.846, 7.73, 28.076], [5.798, 7.73, 29.417], [5.798, 1.933, 30.78], [3.846, 1.913, 32.119], [3.865, 3.865, 28.05], [5.798, 3.865, 29.415], [5.798, 5.797, 30.78], [3.846, 5.817, 32.119]]}, "superlattice_after_relaxing": {"cell_A": [[7.73, 0.0, 0.0], [0.0, 7.73, 0.0], [0.0, 0.0, 32.83]], "symbols": ["Si", "Si", "Si", "Si", "Si", "Si", "Si", "Si", "Si", "Si", "Ge", "Si", "Si", "Si", "Ge", "Si", "Si", "Si", "Si", "Si", "Si", "Si", "Si", "Ge", "Ge", "Si", "Si", "Si", "Ge", "Ge", "Ge", "Si", "Si", "Si", "Si", "Si", "Si", "Si", "Ge", "Si", "Si", "Si", "Si", "Si", "Ge", "Si", "Si", "Si", "Si", "Si", "Si", "Si", "Si", "Si", "Si", "Si", "Si", "Si", "Si", "Si", "Si", "Si", "Si", "Si", "Si", "Si", "Si", "Si", "Si", "Si", "Si", "Si", "Si", "Si", "Si", "Si", "Si", "Sn", "Si", "Si", "Si", "Si", "Si", "Si", "Si", "Si", "Si", "Si", "Si", "Si", "Si", "Si", "Si", "Si", "Si", "Si"], "positions_A": [[-0.009, 0.003, 0.661], [1.928, 0.024, 2.0], [1.926, 1.918, 3.394], [0.005, 1.923, 4.769], [7.729, 0.007, 6.143], [1.924, 0.02, 7.498], [1.899, 1.923, 8.878], [7.733, 1.92, 10.282], [7.72, 3.863, 0.687], [1.91, 3.842, 2.045], [1.928, 5.813, 3.402], [7.713, 5.808, 4.796], [0.023, 3.86, 6.122], [1.904, 3.845, 7.523], [1.924, 5.806, 8.904], [0.006, 5.808, 10.332], [3.875, 7.734, 0.668], [5.804, -0.001, 2.038], [5.806, 1.923, 3.409], [3.861, 1.902, 4.743], [3.868, 0.013, 6.151], [5.807, 0.025, 7.503], [5.831, 1.899, 8.903], [3.862, 1.899, 10.251], [3.876, 3.862, 0.684], [5.821, 3.867, 2.079], [5.804, 5.808, 3.419], [3.885, 5.828, 4.78], [3.843, 3.854, 6.128], [5.829, 3.841, 7.532], [5.805, 5.835, 8.93], [3.858, 5.826, 10.305], [0.004, 0.011, 11.673], [1.929, 0.025, 13.03], [1.928, 1.932, 14.408], [-0.008, 1.932, 15.762], [7.728, 3.852, 11.651], [1.903, 3.838, 13.032], [1.923, 5.796, 14.407], [7.698, 5.796, 15.788], [3.861, 7.717, 11.685], [5.801, 0.001, 13.034], [5.801, 1.933, 14.393], [3.873, 1.939, 15.753], [3.866, 3.876, 11.673], [5.827, 3.861, 13.042], [5.807, 5.794, 14.392], [3.897, 5.79, 15.769], [-0.019, 7.735, 17.119], [1.936, 7.73, 18.425], [1.934, 1.9, 19.803], [0.026, 1.908, 21.186], [0.004, 7.729, 22.589], [1.932, 7.73, 23.954], [1.933, 1.93, 25.316], [0.024, 1.912, 26.719], [7.722, 3.859, 17.133], [1.933, 3.865, 18.481], [1.934, 5.829, 19.803], [0.024, 5.822, 21.183], [0.118, 3.866, 22.479], [1.932, 3.866, 23.945], [1.933, 5.8, 25.316], [0.025, 5.819, 26.718], [3.883, 7.733, 17.103], [5.794, 7.736, 18.496], [5.795, 1.931, 19.863], [3.839, 1.909, 21.189], [3.861, 7.729, 22.59], [5.797, 7.73, 23.961], [5.797, 1.816, 25.426], [3.84, 1.91, 26.721], [3.873, 3.861, 17.128], [5.796, 3.859, 18.501], [5.796, 5.799, 19.853], [3.841, 5.821, 21.185], [3.746, 3.866, 22.48], [5.797, 3.865, 23.951], [5.797, 5.914, 25.426], [3.84, 5.821, 26.721], [0.033, 7.73, 28.092], [1.927, 7.73, 29.475], [1.929, 1.943, 30.8], [-0.012, 1.941, 32.144], [7.733, 3.866, 28.054], [1.933, 3.865, 29.422], [1.929, 5.788, 30.8], [-0.007, 5.789, 32.151], [3.832, 7.73, 28.101], [5.803, 7.728, 29.412], [5.801, 1.933, 30.764], [3.878, 1.915, 32.124], [3.862, 3.866, 28.053], [5.797, 3.867, 29.41], [5.801, 5.798, 30.774], [3.872, 5.816, 32.131]]}, "run_times": ["r²SCAN+rVV10 relaxation of a strained layer in VASP, 2 runs (32 atoms): 882 to 962 s each on 16 vCPUs (AMD EPYC).", "r²SCAN and HSE06 levels of a strained layer in VASP, 2 runs (32 atoms): 509 to 696 s each on 16 vCPUs (AMD EPYC).", "r²SCAN levels of a strained layer, without and with spin–orbit coupling, in VASP, 2 runs (32 atoms): 271 to 410 s each on 16 vCPUs (AMD EPYC, Intel Xeon).", "r²SCAN relaxation of the superlattice in VASP (96 atoms): 368 s on 60 vCPUs (Intel Xeon)."]}